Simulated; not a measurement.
{"formula": "FeTe2O5", "space_group": "Pna2_1", "property": "orbital make-up of the electronic states", "method": {"name": "r²SCAN+U (U = 2.5 eV on Fe), with Löwdin's projections of the states", "program": "our DFT code", "known_error": "In our tests on eleven compounds of Cr to Ni, VASP's U, which acts on other orbitals than our DFT code's, gave the d states 1 to 9 points more of the valence edge, in one made the lowest empty state another band's, and moved the d states' centre up by up to 0.4 eV and the anion's p down by up to 0.6 in the five where those were compared, while another choice of orbitals often changes a share by 10 to 60% of itself."}, "notes": ["Our DFT code projects the states on free atoms' orbitals, made orthogonal by Löwdin's method, and our own script averages over energy, so counts and shares are approximate.", "A shell's centre is the mean energy of the middle 80% of its filled states, over all its element's atoms, and its marks are the means around their 10% and 90% points. Its count includes its share of the bonds, so a formally empty shell has one too.", "What a shell has below the lowest energy that is counted, as in the 2s bands of N, O and F, is left out, so its count can be short.", "Energies are from the valence-band top, and states are counted down to −12 eV, or −17 for Te 5s. A shell may have gaps between its marks, so its centre is a mean and needn't be a level. Weight in a distant band can pull a mark far out, and the centre too.", "The U lowers the filled states of the shell that it acts on and raises the empty ones, so these figures depend on its size.", "The shares of the highest filled and the lowest empty state are means over any states that are degenerate with them. Those within 0.3 eV can differ, since a flatter band nearby can outweigh that state.", "The rest of the states lies in shells that aren't named, such as most elements' outer s, or in no orbital, as between the atoms. Most metals' empty p shells aren't projected on, so their neighbours' counts and shares take in part of that weight.", "These states are calculated without spin–orbit coupling, which would split Te 5p.", "The remaining notes are on the crystal's structure and ground state.", "In our tests on oxides, the gap in r²SCAN with a U missed measured ones by 0.5 eV on average, and was about as often too wide as too narrow.", "r²SCAN+U can choose the wrong magnetic order, or give one to a crystal that really has none.", "With a U, an order of the d orbitals can distort a crystal far more than it really does."], "caution": "The crystal's structure or ground state is in some doubt; see the notes after the results.", "structure": {"cell": {"a": 6.105, "b": 10.836, "c": 7.277}, "sites": [["Fe", "4a", 0.2485, 0.1936, 0], ["Te", "4a", 0.0116, 0.4059, 0.363], ["Te", "4a", 0.0143, 0.9046, 0.1297], ["O", "4a", 0.0533, 0.3199, 0.1428], ["O", "4a", 0.0536, 0.8181, 0.3475], ["O", "4a", 0.1792, 0.545, 0.3065], ["O", "4a", 0.1861, 0.0422, 0.1897], ["O", "4a", 0.2488, 0.815, 0.9935]], "relaxed_in": "r²SCAN+U (U = 2.5 eV on Fe)", "starting_structure": "a calculated one from the Alexandria database"}, "values": {"filled_shells": {"Fe 3d": {"electrons_per_atom": 6.1, "centre_eV": -3.35, "lower_mark_eV": -6.0, "upper_mark_eV": -0.3}, "Te 5s": {"electrons_per_atom": 1.4, "centre_eV": -9.56, "lower_mark_eV": -12.2, "upper_mark_eV": -2.4}, "Te 5p": {"electrons_per_atom": 1.9, "centre_eV": -5.77, "lower_mark_eV": -7.7, "upper_mark_eV": -2.4}, "O 2p": {"electrons_per_atom": 5.0, "centre_eV": -4.29, "lower_mark_eV": -7.3, "upper_mark_eV": -2.3}}, "shares_within_0.3_eV_of_the_valence_band_top_percent": {"Fe 3d": 90, "O 2p": 7, "Te 5p": 2, "the rest": 1}, "shares_within_0.3_eV_of_the_conduction_band_bottom_percent": {"Te 5p": 61, "O 2p": 18, "Fe 3d": 4, "the rest": 17}, "shares_of_the_highest_filled_state_percent": {"Fe 3d": 86, "O 2p": 9, "Te 5p": 3, "the rest": 2}, "shares_of_the_lowest_empty_state_percent": {"Te 5p": 63, "O 2p": 18, "Fe 3d": 4, "the rest": 15}}, "ground_state": {"method": "r²SCAN+U", "program": "our DFT code", "energy_above_hull_meV_per_atom": 23, "magnetic_order": "antiferromagnetic"}, "notes_on_the_results": {"notes": ["The remaining notes are on the crystal's structure and ground state.", "The crystal's relaxation began in space group Pbcn with 32 atoms in the primitive cell, and didn't keep that symmetry.", "The electrons with a U may settle in several states, and this is the lowest that a search found in this cell."]}, "run_times": {"this_property": ["Our DFT code, r²SCAN+U single point with density of states (32 atoms, 48 k-points, 360-point k-mesh for the density of states, spin-polarised): 7.3 min on 16 vCPUs (AMD EPYC)."]}}